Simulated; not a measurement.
{"film": "amorphous In–Ga–Zn oxide (In:Ga:Zn = 1:1:4)", "defect": "an oxygen vacancy", "method": "Plane-wave PAW DFT in VASP 6.6.1, with the potentials In_d, Ga_d_GW, Zn, O and H, at 450 eV, in a periodic amorphous cell of about 72 metal atoms, made self-consistent at the one k-point (¼, ¼, ¼). Each run begins with a rough one in PBEsol, which in a charged cell gives a BRMIX warning, as it starts from neutral atoms. Every run is a single point at a structure that r²SCAN relaxed in our DFT code, in a cell that a learned potential had quenched. A defect's structure is a minimum from a search about one site. It needn't be the lowest there, nor its charge the stable one. The cell has one defect for about 100 O, and a uniform background cancels any charge. Its O are matched to the perfect film's by the least movement, which also names any vacant site, and a distance from the defect is from the nearest of that site and its H. The O K edge is the absorption of X-rays by one O's 1s electron, in the dipole approximation, as the mean of three polarisations. The cell is made self-consistent, without spin, with a whole 1s electron or half of one taken from that O and from the cell, in the meta-GGA r²SCAN or LAK. With that density held, the empty levels are found at four special k-points. A line's energy is its level, plus the cost in total energy of the whole hole in the same functional, plus one constant for each method, which puts crystalline ZnO's highest peak at 537.6 eV, the median of seven published spectra, which span 1.1 eV. Lines are Gaussians, 1 eV wide at half height, and there are no vibrations or excitations of a second electron. Everything is for 528 to 548 eV. The edge is where the cross-section first reaches 0.25 Mb, the mean energy is weighted by it, and a peak is a maximum that stands out by 3% of the highest. An initial-state shift is the depth of r²SCAN's 1s level with no hole, less the mean in the perfect cell. For that, the levels of the half of the atoms that lie furthest from the defect are aligned with the perfect cell's. The O is the hydroxyl's, or at a vacancy the one within 4 Å whose level the vacancy changes most, up or down. It's compared with the O at the same site of the perfect film. A film's spectrum would be the mean over all its O. In, Ga and Zn count as bonded to O within 2.65, 2.35 and 2.5 Å, and to H within 2.45, 2.2 and 2.25, and H to O within 1.3.", "film's_making": "The film is modelled by 6 cubic, periodic and stoichiometric cells of 156 atoms, with no surface and no hydrogen of their own. A learned potential cooled each from a melt, at 10 K/ps from 1,900 to 700 K, at no pressure. 2 more of this film's cells were dropped for beginning to crystallise. r²SCAN relaxed the cells to zero pressure, though a cube keeps a shear stress of about 1 GPa, and aged them: it put a vacancy (neutral, and +2) or a proton at each O, or a hydride beside each metal atom, relaxed, undid that and relaxed again, and kept any form that was over 0.04 eV lower with no O–O or metal–metal bond. A wider search can still find lower ones. A sputtered or ALD film isn't made so, and its structure may differ.", "known_errors": "At three sites in r²SCAN with a whole hole, a 3×3×3 mesh in place of the four k-points changed the cross-section by 1% on average, and moved the edge and peaks by at most 0.1 eV, though a faint peak can come or go. No larger cell was tried, and no second code has repeated a spectrum.", "lab_check": "Six measured peaks of crystalline β-Ga₂O₃, In₂O₃ and Mg(OH)₂ were compared with our nearest ones. On the scale that we had fixed beforehand, from the highest peaks of ZnO and MgO, r²SCAN's with a whole hole were 1.0 eV off on average, or 30% of the peaks' spacing, which misses our bar of 15%. That matched different peaks of MgO, so after seeing the spectra we set the scale here on ZnO alone. On it the miss is 0.5 eV (15%) with a whole hole in either functional, which is no fresh test. Half a hole does as well on the oxides, but gives no separate first peak in the hydroxide. The heights weren't checked, and we found no measured spectrum of a film like these or of a defect.", "series": "O K edges: oxygen vacancies in amorphous In–Ga–Zn oxide (In:Ga:Zn = 1:1:4)", "cell": {"name": "cell 3, site 145", "atoms_with_no_defect": "In12 Ga12 Zn48 O84", "side_Å": 12.46, "film's_density_g/cm³": 5.7}, "charge": "0", "metals_about_the_vacant_site_in_the_perfect_film": "GaZn2", "atoms_within_4_Å_of_the_defect_or_described_below,_by_their_numbers_in_this_cell,_xyz_in_Å": "the vacant site: 0.00 0.00 0.00; Ga 12: -1.47 -0.13 -0.07; Zn 27: 0.53 0.87 1.36; Zn 68: 0.67 0.72 -1.42; O 77: -2.23 -0.98 1.48; O 116: -2.15 -1.27 -1.37; O 86: -2.53 1.38 -0.41; O 112: -1.03 1.99 2.05; O 89: 2.07 1.93 1.42; O 92: 0.37 -0.20 3.17; O 73: 2.22 1.89 -1.36; O 141: 1.77 -0.46 -2.67; O 153: 1.79 -2.39 1.27; Zn 48: -1.61 0.27 2.95; Zn 63: -1.61 -0.32 -2.95; Ga 18: -1.80 2.80 0.57; O 106: -0.34 1.16 -3.16; Zn 49: -1.24 -2.99 -1.13; Zn 46: 1.92 -1.45 2.94; O 117: -0.54 3.79 -0.32; Zn 58: 3.40 -1.94 0.32; O 134: -1.31 -3.73 0.59", "O": "atom 134", "is": "the most changed O within 4 Å", "neighbours_(and_how_many_O_each_metal_has)": "Zn at 1.87 Å (4 O), Zn at 2.07 Å (4 O), In at 2.10 Å (5 O), Zn at 2.44 Å (5 O)", "from_the_defect_Å": 3.99, "in_the_perfect_film": "Zn at 1.84 Å (4 O), Zn at 1.97 Å (4 O), In at 2.05 Å (5 O)", "moved_from_there_Å": 0.45, "initial-state_shift_in_r²SCAN_eV": -0.37, "of_which_the_change_from_the_perfect_film_eV": 0.25, "absorption_in_the_perfect_film": {"cross-section_in_Mb_at_every_0.5_eV_from_528_eV": {"r²SCAN, whole hole": "0.00 0.00 0.00 0.00 0.02 0.06 0.15 0.31 0.46 0.57 0.64 0.69 0.74 0.70 0.70 0.75 0.81 0.81 0.73 0.64 0.62 0.65 0.64 0.63 0.60 0.52 0.46 0.45 0.42 0.39 0.39 0.38 0.36 0.37 0.41 0.37 0.33 0.34 0.38 0.41 0.42", "r²SCAN, half a hole": "0.00 0.00 0.00 0.02 0.05 0.11 0.23 0.36 0.47 0.56 0.60 0.67 0.74 0.76 0.79 0.84 0.86 0.86 0.80 0.74 0.79 0.81 0.81 0.80 0.74 0.67 0.64 0.59 0.53 0.50 0.48 0.43 0.43 0.47 0.44 0.39 0.38 0.41 0.44 0.46 0.46", "LAK, whole hole": "0.00 0.00 0.00 0.00 0.02 0.07 0.17 0.35 0.51 0.62 0.67 0.69 0.72 0.68 0.68 0.72 0.79 0.78 0.69 0.61 0.58 0.63 0.62 0.60 0.57 0.48 0.43 0.42 0.41 0.39 0.38 0.38 0.37 0.39 0.40 0.36 0.32 0.34 0.38 0.41 0.42"}, "peaks_in_eV_(and_Mb)": {"r²SCAN, whole hole": "534.0 (0.74), 536.2 (0.83), 538.6 (0.66), 545.0 (0.41)", "r²SCAN, half a hole": "536.3 (0.86), 539.2 (0.81), 544.6 (0.47)", "LAK, whole hole": "533.9 (0.72), 536.2 (0.80), 538.7 (0.63), 544.9 (0.40)"}, "edge_eV": {"r²SCAN, whole hole": 531.33, "r²SCAN, half a hole": 531.08, "LAK, whole hole": 531.25}, "mean_energy_eV": {"r²SCAN, whole hole": 538.61, "r²SCAN, half a hole": 538.77, "LAK, whole hole": 538.55}}, "absorption_with_the_defect": {"cross-section_in_Mb_at_every_0.5_eV_from_528_eV": {"r²SCAN, whole hole": "0.00 0.00 0.00 0.00 0.01 0.07 0.17 0.35 0.52 0.66 0.77 0.73 0.72 0.73 0.70 0.72 0.82 0.87 0.77 0.67 0.63 0.68 0.71 0.71 0.65 0.54 0.50 0.49 0.42 0.34 0.31 0.30 0.28 0.27 0.29 0.31 0.30 0.31 0.33 0.34 0.33", "r²SCAN, half a hole": "0.00 0.00 0.00 0.01 0.05 0.12 0.26 0.41 0.53 0.66 0.71 0.74 0.80 0.82 0.75 0.77 0.91 0.97 0.88 0.79 0.81 0.86 0.91 0.90 0.79 0.72 0.72 0.64 0.51 0.43 0.40 0.36 0.34 0.35 0.36 0.34 0.34 0.36 0.38 0.36 0.34", "LAK, whole hole": "0.00 0.00 0.00 0.00 0.02 0.08 0.19 0.38 0.56 0.70 0.76 0.69 0.69 0.70 0.68 0.71 0.81 0.84 0.74 0.64 0.60 0.66 0.69 0.68 0.61 0.50 0.47 0.46 0.40 0.34 0.31 0.30 0.27 0.27 0.29 0.30 0.30 0.30 0.33 0.34 0.32"}, "peaks_in_eV_(and_Mb)": {"r²SCAN, whole hole": "533.0 (0.77), 536.4 (0.88), 539.3 (0.71)", "r²SCAN, half a hole": "534.3 (0.82), 536.4 (0.97), 539.2 (0.92), 547.0 (0.38)", "LAK, whole hole": "532.9 (0.77), 536.3 (0.85), 538.9 (0.69)"}, "edge_eV": {"r²SCAN, whole hole": 531.25, "r²SCAN, half a hole": 530.98, "LAK, whole hole": 531.18}, "mean_energy_eV": {"r²SCAN, whole hole": 538.21, "r²SCAN, half a hole": 538.37, "LAK, whole hole": 538.15}}, "change_from_the_perfect_film_eV": {"edge": {"r²SCAN, whole hole": -0.08, "r²SCAN, half a hole": -0.1, "LAK, whole hole": -0.07}, "mean energy": {"r²SCAN, whole hole": -0.4, "r²SCAN, half a hole": -0.4, "LAK, whole hole": -0.39}}, "run_times": ["r²SCAN ground state, with core levels and field gradients, in VASP, 2 runs (155 to 156 atoms): 432 to 456 s each on 16 vCPUs (AMD EPYC).", "r²SCAN single point with a core hole, and its absorption at that density, in VASP, 2 runs (155 to 156 atoms): 1,719 to 2,130 s each on 16 vCPUs (AMD EPYC, Intel Xeon).", "r²SCAN single point with half a core hole, and its absorption at that density, in VASP, 2 runs (155 to 156 atoms): 1,620 to 1,713 s each on 16 vCPUs (AMD EPYC, Intel Xeon).", "LAK single point with a core hole, and its absorption at that density, in VASP, 2 runs (155 to 156 atoms): 1,438 to 1,821 s each on 16 vCPUs (Intel Xeon).", "LAK ground state, with core levels and field gradients, in VASP, 2 runs (155 to 156 atoms): 501 to 704 s each on 16 vCPUs (AMD EPYC)."]}